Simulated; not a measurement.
{"series": "Capture at the (0/-1) level of Y_Zr in Hf₀.₅Zr₀.₅O₂ in hafnia's polar orthorhombic form, with Hf and Zr in alternate (001) planes, alone and with a neighbouring defect", "what_changes": "the neighbour", "about": "These values are gathered from the members' own records, and the series may have further members that aren't given here. A pair of members is compared in the methods that have both. The methods disagree on it if two put it in opposite orders, each by more than any stated margin, and it's otherwise too close to tell if one is within that margin. Signs are counted likewise. A percentage is null where the mean size is within the margin. Agreement between methods doesn't show that they're right.", "quantities": [{"quantity": "the level above the valence band, in eV", "methods_and_checks": ["DFT, in supercells of 120 to 224 sites, with the screened hybrid HSE06, r²SCAN with 1/ε∞ of exact exchange (DD-r²SCAN), the middle-range hybrid HISS and plain r²SCAN. Each has its own band edges and its own curves, along the line between the two charges' minima. A small v is a vacancy. HSE06's levels passed their lab check, missing 55 measured ones, mostly in Si, Ge and GaN, by 0.13 eV on average (10% of the gap), while HISS's and r²SCAN's failed it. HSE06's differences within a host missed by 0.14 eV, nearly their own mean size, its only three in oxides were about 0.4 eV too shallow, and no gate oxide or silicon nitride was checked."], "members": [{"member": "Y_Zr", "note": "Its own record has further notes. The search for starts, in HSE06 or r²SCAN, met a state well under its own lowest Y_Zr(0), at this charge or another, in which the host had rearranged further or another defect had formed. That state wasn't taken as a start.", "HSE06": 0.6, "DD-r²SCAN": 0.98, "HISS": 1.08, "r²SCAN": 0.03}, {"member": "Y_Zr–v_O", "note": "Its own record has further notes.", "HSE06": 4.44, "DD-r²SCAN": 4.87, "HISS": 5.12, "r²SCAN": 3.67}, {"member": "Y_Zr–H_i", "note": "-1 is never the stable charge. Its own record has further notes. It's outside the gap in r²SCAN.", "HSE06": 5.44, "DD-r²SCAN": 5.83, "HISS": 6.17, "r²SCAN": 4.57}, {"member": "N_O–Y_Zr", "note": "Its own record has further notes.", "HSE06": 2.27, "DD-r²SCAN": 2.39, "HISS": 2.72, "r²SCAN": 1.28}, {"member": "Al_Hf–Y_Zr", "note": "-1 is never the stable charge. Its own record has further notes.", "HSE06": 1.73, "DD-r²SCAN": 1.85, "HISS": 2.26, "r²SCAN": 0.65}, {"member": "Al_Zr–Y_Zr", "note": "-1 is never the stable charge. Its own record has further notes.", "HSE06": 1.67, "DD-r²SCAN": 1.78, "HISS": 2.19, "r²SCAN": 0.59}, {"member": "Sc_Hf–Y_Zr", "note": "-1 is never the stable charge. Its own record has further notes. Its 0 is a form that was reached from a neighbouring charge, 0.26 eV (5% of the gap) under the search's, and other members may have such a form uncounted.", "HSE06": 1.46, "DD-r²SCAN": 1.57, "HISS": 1.94}, {"member": "Sr_Hf–Y_Zr", "HSE06": 0.84, "DD-r²SCAN": 1.21, "HISS": 1.33}, {"member": "Y_Hf–Y_Zr", "note": "-1 is never the stable charge. Its own record has further notes. Its 0 is a form that was reached from a neighbouring charge, 0.24 eV (4% of the gap) under the search's, and other members may have such a form uncounted.", "HSE06": 1.38, "HISS": 1.9, "r²SCAN": 0.27}, {"member": "Y_Zr–Y_Zr", "note": "-1 is never the stable charge. Its own record has further notes.", "HSE06": 1.36, "DD-r²SCAN": 1.49, "HISS": 1.88}, {"member": "La_Hf–Y_Zr", "note": "-1 is never the stable charge. Its own record has further notes.", "HSE06": 1.32, "DD-r²SCAN": 1.51, "HISS": 1.92, "r²SCAN": 0.3}, {"member": "La_Zr–Y_Zr", "note": "-1 is never the stable charge. Its own record has further notes.", "HSE06": 1.36, "DD-r²SCAN": 1.55, "HISS": 1.94, "r²SCAN": 0.34}, {"member": "Ta_Hf–Y_Zr", "HSE06": 4.79, "DD-r²SCAN": 5.11, "HISS": 5.31, "r²SCAN": 4.05}, {"member": "W_Hf–Y_Zr", "HSE06": 3.71, "DD-r²SCAN": 3.96, "HISS": 4.15, "r²SCAN": 3.02}]}, {"quantity": "the mean of the two charges' relaxation energies, in eV", "methods_and_checks": ["DFT, in supercells of 120 to 224 sites, with the screened hybrid HSE06, r²SCAN with 1/ε∞ of exact exchange (DD-r²SCAN), the middle-range hybrid HISS and plain r²SCAN. Each has its own band edges and its own curves, along the line between the two charges' minima. A small v is a vacancy. These missed their lab check: 20 in HSE06, mostly in GaN, were too large by 0.17 eV on average (53% of their mean), as an offset and not a factor, though changes within a host were good to 28%."], "members": [{"member": "Y_Zr", "note": "Its own record has further notes. HSE06's, DD-r²SCAN's and r²SCAN's rest on an extended curve.", "HSE06": 1.14, "DD-r²SCAN": 1.22, "HISS": 1.34}, {"member": "Y_Zr–v_O", "note": "Its own record has further notes.", "HSE06": 0.89, "DD-r²SCAN": 0.91, "HISS": 0.96, "r²SCAN": 0.8}, {"member": "Y_Zr–H_i", "note": "-1 is never the stable charge. Its own record has further notes. HSE06's, DD-r²SCAN's, HISS's and r²SCAN's rest on an extended curve.", "HSE06": 1.05, "DD-r²SCAN": 1.14, "HISS": 1.11}, {"member": "N_O–Y_Zr", "note": "Its own record has further notes. HSE06's, DD-r²SCAN's, HISS's and r²SCAN's rest on an extended curve.", "HSE06": 3.24, "DD-r²SCAN": 3.35, "HISS": 3.66, "r²SCAN": 2.8}, {"member": "Al_Hf–Y_Zr", "note": "-1 is never the stable charge. Its own record has further notes. HSE06's, DD-r²SCAN's, HISS's and r²SCAN's rest on an extended curve. In r²SCAN the relaxation energy of Al_Hf–Y_Zr(0) is from a calculated point that the curves leave out, where the carrier has partly spread.", "HSE06": 3.58, "DD-r²SCAN": 3.72, "HISS": 4.28}, {"member": "Al_Zr–Y_Zr", "note": "-1 is never the stable charge. Its own record has further notes. HSE06's, HISS's and r²SCAN's rest on an extended curve. In r²SCAN the relaxation energy of Al_Zr–Y_Zr(0) is from a calculated point that the curves leave out, where the carrier has partly spread.", "HSE06": 3.42, "DD-r²SCAN": 3.52, "HISS": 4.21}, {"member": "Sc_Hf–Y_Zr", "note": "-1 is never the stable charge. Its own record has further notes. Its 0 is a form that was reached from a neighbouring charge, 0.26 eV (5% of the gap) under the search's, and other members may have such a form uncounted. HSE06's, DD-r²SCAN's, HISS's and r²SCAN's rest on an extended curve.", "HSE06": 3.49, "DD-r²SCAN": 3.6, "HISS": 4.24}, {"member": "Sr_Hf–Y_Zr", "note": "HSE06's and DD-r²SCAN's rest on an extended curve.", "HSE06": 1.32, "DD-r²SCAN": 1.37, "HISS": 1.47}, {"member": "Y_Hf–Y_Zr", "note": "-1 is never the stable charge. Its own record has further notes. Its 0 is a form that was reached from a neighbouring charge, 0.24 eV (4% of the gap) under the search's, and other members may have such a form uncounted. HSE06's, DD-r²SCAN's, HISS's and r²SCAN's rest on an extended curve.", "HSE06": 3.39, "DD-r²SCAN": 3.5, "HISS": 4.06}, {"member": "Y_Zr–Y_Zr", "note": "-1 is never the stable charge. Its own record has further notes. HSE06's, DD-r²SCAN's, HISS's and r²SCAN's rest on an extended curve.", "HSE06": 3.37, "DD-r²SCAN": 3.47, "HISS": 4.11}, {"member": "La_Hf–Y_Zr", "note": "-1 is never the stable charge. Its own record has further notes. HSE06's, DD-r²SCAN's and r²SCAN's rest on an extended curve. In r²SCAN the relaxation energy of La_Hf–Y_Zr(0) is from a calculated point that the curves leave out, where the carrier has partly spread.", "HSE06": 3.25, "DD-r²SCAN": 3.31, "HISS": 3.72}, {"member": "La_Zr–Y_Zr", "note": "-1 is never the stable charge. Its own record has further notes. r²SCAN's rests on an extended curve.", "HSE06": 3.15, "DD-r²SCAN": 3.24, "HISS": 3.73, "r²SCAN": 2.52}, {"member": "Ta_Hf–Y_Zr", "note": "r²SCAN's rests on an extended curve.", "HSE06": 0.9, "DD-r²SCAN": 0.96, "HISS": 1.02, "r²SCAN": 0.76}, {"member": "W_Hf–Y_Zr", "HSE06": 0.96, "DD-r²SCAN": 1.0, "HISS": 1.05, "r²SCAN": 0.87}]}, {"quantity": "the classical barrier to capturing an electron, in eV, where the level is in the gap and the curves give one under 2.5", "methods_and_checks": ["DFT, in supercells of 120 to 224 sites, with the screened hybrid HSE06, r²SCAN with 1/ε∞ of exact exchange (DD-r²SCAN), the middle-range hybrid HISS and plain r²SCAN. Each has its own band edges and its own curves, along the line between the two charges' minima. A small v is a vacancy. These missed their lab check: half of 16 in HSE06 were 0.12 to 2.3 eV where the measured activation energy is under 0.09, so a high one doesn't show that the real capture is slow."], "members": [{"member": "Y_Zr", "note": "Its own record has further notes. r²SCAN's rests on an extended curve."}, {"member": "Y_Zr–v_O", "note": "Its own record has further notes.", "HSE06": 0.03, "HISS": 0.06, "r²SCAN": 0.0}, {"member": "Y_Zr–H_i", "note": "-1 is never the stable charge. Its own record has further notes. HSE06's, DD-r²SCAN's and HISS's rest on an extended curve.", "DD-r²SCAN": 0.07}, {"member": "N_O–Y_Zr", "note": "Its own record has further notes. HSE06's, DD-r²SCAN's, HISS's and r²SCAN's rest on an extended curve.", "HSE06": 0.07, "DD-r²SCAN": 0.02, "HISS": 0.09, "r²SCAN": 0.05}, {"member": "Al_Hf–Y_Zr", "note": "-1 is never the stable charge. Its own record has further notes. HSE06's, DD-r²SCAN's, HISS's and r²SCAN's rest on an extended curve.", "HSE06": 0.02, "DD-r²SCAN": 0.0, "HISS": 0.04, "r²SCAN": 0.0}, {"member": "Al_Zr–Y_Zr", "note": "-1 is never the stable charge. Its own record has further notes. HSE06's, DD-r²SCAN's, HISS's and r²SCAN's rest on an extended curve.", "HSE06": 0.01, "DD-r²SCAN": 0.0, "HISS": 0.02, "r²SCAN": 0.0}, {"member": "Sc_Hf–Y_Zr", "note": "-1 is never the stable charge. Its own record has further notes. Its 0 is a form that was reached from a neighbouring charge, 0.26 eV (5% of the gap) under the search's, and other members may have such a form uncounted. HSE06's and HISS's rest on an extended curve.", "HSE06": 0.0, "HISS": 0.01}, {"member": "Sr_Hf–Y_Zr"}, {"member": "Y_Hf–Y_Zr", "note": "-1 is never the stable charge. Its own record has further notes. Its 0 is a form that was reached from a neighbouring charge, 0.24 eV (4% of the gap) under the search's, and other members may have such a form uncounted. HSE06's and HISS's rest on an extended curve.", "HSE06": 0.0, "HISS": 0.0}, {"member": "Y_Zr–Y_Zr", "note": "-1 is never the stable charge. Its own record has further notes. HSE06's and HISS's rest on an extended curve.", "HSE06": 0.0, "HISS": 0.01}, {"member": "La_Hf–Y_Zr", "note": "-1 is never the stable charge. Its own record has further notes. HSE06's, DD-r²SCAN's and HISS's rest on an extended curve.", "HSE06": 0.0, "DD-r²SCAN": 0.01, "HISS": 0.0}, {"member": "La_Zr–Y_Zr", "note": "-1 is never the stable charge. Its own record has further notes. DD-r²SCAN's and r²SCAN's rest on an extended curve.", "HSE06": 0.0, "DD-r²SCAN": 0.02, "HISS": 0.0, "r²SCAN": 0.01}, {"member": "Ta_Hf–Y_Zr", "note": "DD-r²SCAN's, HISS's and r²SCAN's rest on an extended curve.", "HSE06": 0.0, "DD-r²SCAN": 0.03, "HISS": 0.01, "r²SCAN": 0.03}, {"member": "W_Hf–Y_Zr"}]}, {"quantity": "the classical barrier to capturing a hole, in eV, where the level is in the gap and the curves give one under 2.5", "methods_and_checks": ["DFT, in supercells of 120 to 224 sites, with the screened hybrid HSE06, r²SCAN with 1/ε∞ of exact exchange (DD-r²SCAN), the middle-range hybrid HISS and plain r²SCAN. Each has its own band edges and its own curves, along the line between the two charges' minima. A small v is a vacancy. These missed their lab check: half of 16 in HSE06 were 0.12 to 2.3 eV where the measured activation energy is under 0.09, so a high one doesn't show that the real capture is slow."], "members": [{"member": "Y_Zr", "note": "Its own record has further notes. HSE06's, DD-r²SCAN's, HISS's and r²SCAN's rest on an extended curve.", "HSE06": 0.04, "DD-r²SCAN": 0.0, "HISS": 0.01}, {"member": "Y_Zr–v_O", "note": "Its own record has further notes. HSE06's is over 2.5."}, {"member": "Y_Zr–H_i", "note": "-1 is never the stable charge. Its own record has further notes. HSE06's is over 2.5."}, {"member": "N_O–Y_Zr", "note": "Its own record has further notes.", "HSE06": 0.0, "DD-r²SCAN": 0.0, "HISS": 0.01}, {"member": "Al_Hf–Y_Zr", "note": "-1 is never the stable charge. Its own record has further notes."}, {"member": "Al_Zr–Y_Zr", "note": "-1 is never the stable charge. Its own record has further notes."}, {"member": "Sc_Hf–Y_Zr", "note": "-1 is never the stable charge. Its own record has further notes. Its 0 is a form that was reached from a neighbouring charge, 0.26 eV (5% of the gap) under the search's, and other members may have such a form uncounted."}, {"member": "Sr_Hf–Y_Zr", "note": "HSE06's and DD-r²SCAN's rest on an extended curve.", "HSE06": 0.03, "DD-r²SCAN": 0.0, "HISS": 0.0}, {"member": "Y_Hf–Y_Zr", "note": "-1 is never the stable charge. Its own record has further notes. Its 0 is a form that was reached from a neighbouring charge, 0.24 eV (4% of the gap) under the search's, and other members may have such a form uncounted. r²SCAN's rests on an extended curve."}, {"member": "Y_Zr–Y_Zr", "note": "-1 is never the stable charge. Its own record has further notes. r²SCAN's rests on an extended curve."}, {"member": "La_Hf–Y_Zr", "note": "-1 is never the stable charge. Its own record has further notes. r²SCAN's rests on an extended curve."}, {"member": "La_Zr–Y_Zr", "note": "-1 is never the stable charge. Its own record has further notes."}, {"member": "Ta_Hf–Y_Zr", "note": "HSE06's is over 2.5."}, {"member": "W_Hf–Y_Zr", "note": "HSE06's, DD-r²SCAN's and r²SCAN's rest on an extended curve."}]}]}